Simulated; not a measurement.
{"formula": "C12H8N2O4Se", "space_group": "C2/c", "property": "spin–orbit splittings at the band edges", "method": {"name": "r²SCAN with spin–orbit coupling", "program": "dft", "known_error": "In our tests on 11 semiconductors with no atom heavier than tellurium, r²SCAN's split-off energies were typically 5% under the measured ones (in Carrier and Wei, arXiv:cond-mat/0403409), while its gaps are usually too narrow, and its spin splittings have had only one test against measurement (Sakano et al., arXiv:1205.3005)."}, "notes": ["The bands, and so the gap, were made self-consistent with spin–orbit coupling, with no atom moved.", "The crystal has an inversion, which with time reversal keeps every level twofold, so no band's spins are split.", "Coordinates of k are in the reciprocal axes of the conventional cell."], "caution": "The crystal's structure or ground state is in some doubt; see the notes after the results.", "structure": {"cell": {"a": 7.058, "b": 14.089, "c": 11.348, "beta": 99.61}, "sites": [["C", "8f", 0.0881, 0.1538, 0.01], ["C", "8f", 0.1494, 0.1784, 0.1291], ["C", "8f", 0.1507, 0.0719, 0.9603], ["C", "8f", 0.1624, 0.4648, 0.8478], ["C", "8f", 0.2223, 0.4874, 0.968], ["C", "8f", 0.2272, 0.3821, 0.7992], ["H", "8f", 0.0991, 0.2432, 0.1646], ["H", "8f", 0.1016, 0.0559, 0.8669], ["H", "8f", 0.1698, 0.449, 0.5053], ["H", "8f", 0.1819, 0.3643, 0.7059], ["O", "8f", 0.0754, 0.2948, 0.525], ["O", "8f", 0.1339, 0.184, 0.6588], ["N", "8f", 0.0489, 0.2148, 0.5631], ["Se", "4e", 0, 0.4475, 0.25]], "relaxed_in": "r²SCAN+rVV10", "starting_structure": "a measured one from the Crystallography Open Database"}, "values": {"r²SCAN_gap_without_the_coupling_eV": 1.73, "r²SCAN_gap_with_the_coupling_eV": 1.73, "valence_top_at": "zone-boundary point k = (0, 1, 0)", "conduction_bottom_at": "zone-boundary point k = (0, 1, 0)", "valence_spin_splitting_meV": 0, "valence_spin_splitting_coefficient_α_eV_Å": 0, "conduction_spin_splitting_meV": 0, "conduction_spin_splitting_coefficient_α_eV_Å": 0}, "ground_state": {"method": "r²SCAN+rVV10", "program": "dft", "energy_above_hull_meV_per_atom": 483, "magnetic_order": "none"}, "notes_on_the_results": {"notes": ["Without the coupling, neither edge is a threefold level that lies clear of the other bands, so no split-off energy is given.", "The remaining notes are on the crystal's structure and ground state.", "In our tests on crystals of molecules, so narrow a gap in r²SCAN+rVV10 was typically 25 to 40% narrower than HSE06's, which may itself be too narrow."]}, "run_times": {"this_property": ["r²SCAN single point, 2 runs (54 atoms): 7 s (24 k-points) and 14 s (80 k-points) on 16 vCPUs (AMD EPYC).", "r²SCAN single point with band energies, 2 runs (54 atoms, 24 k-points): 8 s (bands at 5 k-points) and 18 s (bands at 34 k-points) on 16 vCPUs (AMD EPYC).", "r²SCAN+SOC single point with band energies (54 atoms, 24 k-points, with a search for the band edges over many further k-points): 30 s on 16 vCPUs (AMD EPYC).", "Together these used 21 vCPU-minutes."]}}